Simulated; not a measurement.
{"formula": "BaAuBi2", "space_group": "Cmcm", "property": "Bader charges", "method": {"name": "r²SCAN+rVV10, with Bader's analysis of the density", "program": "our DFT code", "known_error": "In our tests on over 100 crystals, our DFT code's and VASP's mean charges of an element differed by 0.01 e in the median, and by about 0.3 e at most, in perchlorates, where our DFT code's match a calculation with all the electrons."}, "notes": ["Sites are numbered by element in the order of the structure's list, and are given only where an element's atoms differ by 0.05 e or more.", "A Bader charge is not an oxidation state: in a salt it's usually smaller, and in an alloy it also counts how the atoms share the space.", "Our own script averages the atoms' charges, and gives any maximum of the density on a bond between two like atoms of a non-metal or metalloid to those atoms.", "Electrons between the atoms, as in an electride, count as an atom's unless the density has a maximum there.", "The values leave out spin–orbit coupling."], "structure": {"cell": {"a": 4.898, "b": 19.5, "c": 5.41}, "sites": [["Ba", "4c", 0, 0.1057, 0.25], ["Au", "4c", 0, 0.3205, 0.25], ["Bi", "4c", 0, 0.4641, 0.25], ["Bi", "4c", 0, 0.7456, 0.25]], "relaxed_in": "r²SCAN+rVV10", "starting_structure": "a calculated one from the Alexandria database"}, "values": {"mean_charges_e": {"Ba": 1.31, "Au": -0.79, "Bi": -0.26}, "charges_of_unlike_sites_e": {"Bi1": -0.57, "Bi2": 0.05}, "mean_basin_volumes_Å3": {"Ba": 29.9, "Au": 28.7, "Bi": 35.3}}, "ground_state": {"method": "r²SCAN+rVV10", "program": "our DFT code", "energy_above_hull_meV_per_atom": 58, "magnetic_order": "none"}, "run_times": {"this_property": ["Our DFT code, r²SCAN+rVV10 single point with Bader charges (8 atoms, 384 k-points): 18 s on 16 vCPUs (AMD EPYC)."]}}